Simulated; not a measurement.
{"formula": "Ba2Sc2O5", "space_group": "Ima2", "property": "phonon spectrum", "method": {"name": "harmonic phonons by finite displacements in r²SCAN", "program": "The DFT code for the forces and phonopy 4.13 for the interpolation, with our own scripts for the force constants and sums", "known_error": "In our tests of r²SCAN on insulators without moments, the highest optical frequency at Γ, without any longitudinal shift, was typically 1.3% from the measured one (91 crystals) and the entropy at 298 K 1.2% (62), with nine in ten within about 6 and 4%, but one soft polar mode was 30% too low."}, "notes": ["The force constants are from frozen waves at 5 distinct wavevectors, on a superlattice that is at least 11 Å across.", "The LO–TO splitting is from Born charges and ε∞ found by perturbation theory with r²SCAN.", "The optical frequencies at Γ are without the shift of the longitudinal modes.", "The sums over the modes are given whether or not the crystal survives to each temperature, and leave out anharmonicity and thermal expansion.", "An instability between the calculated wavevectors could be missed, as could a weak one to a uniform strain.", "The Debye temperature is that of a Debye spectrum with the same mean frequency, and can lie far from the usual one, which rests on the sound waves.", "The dispersion's lines are in the reciprocal axes of the conventional cell, and run from Γ up to the wave that doubles the primitive cell. A point with * is interpolated, which is least sure for the lowest branches, and can make a real mode imaginary. At ζ = 0 the longitudinal modes have their shift for that direction.", "Wavevectors q are in the reciprocal axes of the conventional cell. After ≡ comes the shortest equivalent one.", "The remaining notes are on the crystal's structure and ground state.", "The gap in r²SCAN is typically 20 to 30% too narrow, by our tests."], "caution": "The crystal's structure or ground state is in some doubt; see the notes after the results.", "structure": {"cell": {"a": 16.311, "b": 6.064, "c": 5.935}, "sites": [["Ba", "8c", 0.109, 0.0136, 0], ["Sc", "4a", 0, 0, 0.497], ["Sc", "4b", 0.25, 0.5676, 0.0267], ["O", "4b", 0.25, 0.6573, 0.3466], ["O", "8c", 0.0076, 0.7469, 0.2489], ["O", "8c", 0.1372, 0.0493, 0.4856]], "relaxed_in": "r²SCAN", "starting_structure": "a calculated one from the Alexandria database"}, "values": {"has_imaginary_modes": false, "highest_frequency_cm-1": 735, "optical_frequencies_at_gamma_cm-1": [85, 90, 93, 95, 95, 103, 108, 119, 127, 143, 155, 171, 173, 174, 180, 189, 191, 200, 209, 214, 215, 218, 240, 253, 258, 268, 277, 280, 281, 285, 293, 325, 328, 333, 335, 350, 373, 389, 390, 404, 406, 423, 440, 446, 499, 528, 579, 591, 621, 650, 720], "highest_longitudinal_frequency_at_gamma_cm-1": 734, "frequencies_at_zone_boundary_cm-1": {"q = (0, 0, 1) ≡ (1, 0, 0)": [49, 50, 74, 79, 80, 88, 92, 95, 102, 116, 121, 131, 134, 158, 161, 162, 170, 182, 187, 190, 198, 204, 214, 217, 242, 244, 252, 258, 267, 278, 279, 283, 296, 303, 312, 316, 342, 366, 372, 377, 389, 404, 406, 423, 425, 462, 472, 510, 529, 591, 616, 642, 681, 719], "q = (1/2, 1/2, 0)": [59, 66, 72, 73, 81, 89, 91, 93, 103, 105, 111, 114, 135, 149, 169, 170, 178, 178, 189, 193, 201, 202, 222, 223, 241, 248, 260, 268, 268, 288, 295, 297, 306, 318, 326, 327, 328, 333, 369, 380, 390, 400, 400, 431, 436, 461, 491, 515, 544, 591, 606, 634, 638, 734], "q = (0, 1/2, 1/2)": [62, 64, 81, 83, 88, 90, 97, 98, 109, 109, 115, 124, 133, 152, 153, 176, 178, 184, 195, 208, 210, 211, 217, 230, 230, 250, 257, 258, 263, 271, 278, 281, 304, 306, 320, 322, 327, 343, 358, 380, 382, 405, 416, 451, 465, 472, 490, 518, 540, 555, 606, 618, 700, 700], "q = (1/2, 0, 1/2)": [63, 63, 77, 77, 91, 91, 99, 99, 108, 108, 116, 116, 141, 141, 174, 174, 188, 188, 200, 200, 210, 210, 231, 231, 239, 239, 249, 249, 283, 283, 295, 295, 309, 309, 316, 316, 336, 336, 366, 366, 409, 409, 412, 412, 454, 454, 495, 495, 544, 544, 633, 633, 706, 706]}, "dispersion_cm-1": {"(ζ, 0, 0)": {"ζ = 0": [0, 0, 0, 85, 90, 93, 95, 95, 103, 108, 119, 127, 143, 155, 171, 173, 174, 180, 189, 200, 209, 212, 214, 216, 237, 242, 253, 258, 268, 277, 280, 281, 285, 293, 325, 333, 335, 350, 373, 383, 389, 404, 406, 423, 440, 446, 474, 499, 528, 591, 621, 650, 677, 720], "ζ = 1/2*": [32, 33, 55, 82, 87, 88, 90, 95, 105, 111, 120, 129, 143, 157, 166, 168, 174, 178, 188, 190, 206, 208, 216, 224, 228, 246, 253, 256, 267, 278, 279, 281, 290, 297, 320, 325, 338, 357, 373, 380, 389, 404, 406, 424, 429, 457, 473, 505, 528, 591, 619, 646, 679, 719], "ζ = 1": [49, 50, 74, 79, 80, 88, 92, 95, 102, 116, 121, 131, 134, 158, 161, 162, 170, 182, 187, 190, 198, 204, 214, 217, 242, 244, 252, 258, 267, 278, 279, 283, 296, 303, 312, 316, 342, 366, 372, 377, 389, 404, 406, 423, 425, 462, 472, 510, 529, 591, 616, 642, 681, 719]}, "(0, ζ, 0)": {"ζ = 0": [0, 0, 0, 85, 90, 93, 95, 95, 103, 108, 119, 127, 143, 165, 171, 173, 174, 187, 189, 191, 200, 209, 215, 215, 218, 240, 253, 268, 271, 280, 281, 285, 293, 325, 328, 333, 335, 350, 373, 389, 389, 390, 404, 407, 437, 440, 474, 499, 579, 591, 608, 621, 650, 734], "ζ = 1/2*": [60, 64, 69, 76, 85, 88, 89, 94, 99, 104, 113, 116, 134, 151, 165, 170, 172, 179, 186, 199, 204, 213, 214, 227, 239, 248, 257, 263, 271, 289, 294, 299, 304, 320, 321, 325, 329, 337, 371, 382, 389, 400, 401, 425, 443, 459, 486, 521, 545, 591, 604, 632, 641, 734], "ζ = 1": [49, 50, 74, 79, 80, 88, 92, 95, 102, 116, 121, 131, 134, 158, 161, 162, 170, 182, 187, 190, 198, 204, 214, 217, 242, 244, 252, 258, 267, 278, 279, 283, 296, 303, 312, 316, 342, 366, 372, 377, 389, 404, 406, 423, 425, 462, 472, 510, 529, 591, 616, 642, 681, 719]}, "(0, 0, ζ)": {"ζ = 0": [0, 0, 0, 85, 90, 95, 95, 95, 103, 108, 127, 127, 155, 158, 171, 173, 177, 180, 189, 191, 206, 209, 214, 215, 218, 240, 255, 258, 268, 277, 281, 285, 293, 325, 328, 332, 335, 350, 373, 378, 390, 397, 407, 423, 440, 446, 463, 499, 528, 579, 621, 650, 679, 720], "ζ = 1/2*": [62, 63, 74, 85, 91, 93, 95, 96, 106, 109, 115, 118, 139, 149, 155, 184, 186, 190, 202, 208, 209, 213, 224, 230, 234, 235, 247, 266, 270, 289, 291, 299, 308, 311, 314, 316, 327, 347, 362, 372, 399, 409, 412, 427, 441, 459, 483, 507, 543, 547, 623, 641, 706, 706], "ζ = 1": [49, 50, 74, 79, 80, 88, 92, 95, 102, 116, 121, 131, 134, 158, 161, 162, 170, 182, 187, 190, 198, 204, 214, 217, 242, 244, 252, 258, 267, 278, 279, 283, 296, 303, 312, 316, 342, 366, 372, 377, 389, 404, 406, 423, 425, 462, 472, 510, 529, 591, 616, 642, 681, 719]}}, "density_of_states": {"bin_width_cm-1": 40, "percent_of_modes": [0, 5, 15, 5, 10, 10, 9, 9, 7, 6, 5, 4, 3, 3, 1, 3, 2, 2, 1]}, "mean_frequency_cm-1": 285, "mean_frequency_by_element_cm-1": {"Ba": 109, "Sc": 290, "O": 354}, "debye_temperature_of_the_mean_frequency_K": 547, "widest_gap_cm-1": 11, "branch_groups": [{"branches": 50, "range_cm-1": [0, 591], "kinetic_energy_percent": {"O": 53, "Ba": 24, "Sc": 23}}, {"branches": 4, "range_cm-1": [602, 735], "kinetic_energy_percent": {"O": 88, "Sc": 12}}], "zero_point_energy_meV_per_atom": 53.0, "vibrational_free_energy_meV_per_atom": {"50 K": 53, "100 K": 50, "200 K": 38, "298 K": 17, "600 K": -85, "1000 K": -279}, "vibrational_entropy_J_per_K_mol_atoms": {"50 K": 2.0, "100 K": 6.9, "200 K": 16.6, "298 K": 24.2, "600 K": 40.0, "1000 K": 52.3}, "isochoric_heat_capacity_J_per_K_mol_atoms": {"50 K": 4.2, "100 K": 10.2, "200 K": 17.6, "298 K": 20.8, "600 K": 23.7, "1000 K": 24.5}, "isochoric_specific_heat_at_298_K_J_per_g_K": 0.421, "mean_on_site_force_constant_N_per_m": {"Ba": 120, "Sc": 276, "O": 142}, "rms_displacement_along_one_axis_at_298_K_Å": {"Ba": 0.084, "Sc": 0.075, "O": 0.094}, "rms_displacement_along_one_axis_at_0_K_Å": {"Ba": 0.036, "Sc": 0.042, "O": 0.061}, "rms_displacement_by_axis_at_298_K_Å": {"Ba": {"a": 0.076, "b": 0.085, "c": 0.089}, "Sc": {"a": 0.082, "b": 0.072, "c": 0.071}, "O": {"a": 0.091, "b": 0.094, "c": 0.098}}}, "ground_state": {"method": "r²SCAN", "program": "dft", "energy_above_hull_meV_per_atom": 33, "magnetic_order": "none"}, "notes_on_the_results": {"notes": ["The zone's boundary is listed only where a wave doubles the cell. The softest mode there has 81% of its kinetic energy on Ba and 10% on Sc, and moves the atoms mostly along c. Ba moves furthest.", "The remaining notes are on the crystal's structure and ground state.", "Another structure of this formula, one from the Materials Project in space group Pbam, lies 15 meV per atom below the crystal."]}, "run_times": {"this_property": ["r²SCAN single point (18 atoms, 72 k-points): 30 s on 4 vCPUs (AMD EPYC).", "r²SCAN single point, 130 runs: from 7 s (18 atoms, 72 k-points) to 37 s (36 atoms, 36 k-points) on 16 vCPUs (AMD EPYC), summing to 47 min.", "r²SCAN DFPT permittivity and Born charges with their ground state (18 atoms, 32 k-points, further k-points of its own for the field's response): 21 s on 16 vCPUs (AMD EPYC).", "phonopy, phonon spectrum and thermal properties from given force constants (18 atoms): 18 s on 4 vCPUs (Intel Xeon).", "phonopy, phonon density of states from given force constants (18 atoms): 7 s on 4 vCPUs (Intel Xeon).", "phonopy, phonon dispersion from given force constants (18 atoms): 1 s on 4 vCPUs (Intel Xeon).", "Together these used 13 vCPU-hours."]}}